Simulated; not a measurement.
{"formula": "CaHf3Zr2N6", "space_group": "C2/m", "property": "Bader charges", "method": {"name": "r²SCAN, with Bader's analysis of the density", "program": "our DFT code", "known_error": "In our tests on over 100 crystals, our DFT code's and VASP's mean charges of an element differed by 0.01 e in the median, and by about 0.3 e at most, in perchlorates, where our DFT code's match a calculation with all the electrons."}, "notes": ["Sites are numbered by element in the order of the structure's list, and are given only where an element's atoms differ by 0.05 e or more.", "A Bader charge is not an oxidation state: in a salt it's usually smaller, and in an alloy it also counts how the atoms share the space.", "Our own script averages the atoms' charges, and gives any maximum of the density on a bond between two like atoms of a non-metal or metalloid to those atoms.", "Electrons between the atoms, as in an electride, count as an atom's unless the density has a maximum there.", "The values leave out spin–orbit coupling."], "structure": {"cell": {"a": 14.216, "b": 3.228, "c": 6.53, "beta": 103.79}, "sites": [["Ca", "2a", 0, 0, 0], ["Hf", "2c", 0, 0, 0.5], ["Hf", "4i", 0.334, 0, 0.1691], ["Zr", "4i", 0.33, 0, 0.6592], ["N", "4i", 0.1616, 0, 0.5919], ["N", "4i", 0.1727, 0, 0.0781], ["N", "4i", 0.4985, 0, 0.2685]], "relaxed_in": "r²SCAN", "starting_structure": "a calculated one from the Alexandria database"}, "values": {"mean_charges_e": {"Ca": 1.38, "Hf": 2.21, "Zr": 1.86, "N": -1.96}, "charges_of_unlike_sites_e": {"Hf1": 2.25, "Hf2": 2.19, "N1": -2.0, "N2": -1.95, "N3": -1.92}, "mean_basin_volumes_Å3": {"Ca": 10.5, "Hf": 10.8, "Zr": 12.3, "N": 13.0}}, "ground_state": {"method": "r²SCAN", "program": "our DFT code", "energy_above_hull_meV_per_atom": 32, "magnetic_order": "none"}, "run_times": {"this_property": ["Our DFT code, r²SCAN single point with Bader charges (12 atoms, 600 k-points): 19 s on 16 vCPUs (AMD EPYC)."]}}